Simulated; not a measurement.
{"formula": "SrLu2F8", "space_group": "C2/m", "property": "phonon spectrum", "method": {"name": "harmonic phonons by finite displacements in r²SCAN", "program": "Our DFT code for the forces and phonopy 4.13 for the interpolation, with our own scripts for the force constants and sums", "known_error": "In our tests of r²SCAN, 11 of 136 crystals with a measured structure had an imaginary mode, and in 7 crystals whose lowest mode was at 20i to 73i cm⁻¹, VASP's lay within 9 cm⁻¹ of it."}, "notes": ["The force constants are from frozen waves at 6 distinct wavevectors, on a superlattice that is at least 8 Å across.", "The LO–TO splitting is from Born charges and ε∞ found by perturbation theory in our DFT code with r²SCAN.", "The optical frequencies at Γ are without the shift of the longitudinal modes.", "The zone's boundary is listed only where a wave doubles the cell.", "The dispersion's lines are in the reciprocal axes of the conventional cell, and run from Γ up to the wave that doubles the primitive cell. A point with * is interpolated, which is least sure for the lowest branches, and can make a real mode imaginary. At ζ = 0 the longitudinal modes have their shift for that direction. On a superlattice under 10 Å across, a low mode with * can be off by half or more, as one was in our test of HfVGe.", "A negative frequency is an imaginary one.", "Wavevectors q are in the reciprocal axes of the conventional cell. After ≡ comes the shortest equivalent one.", "The remaining notes are on the crystal's structure and ground state.", "r²SCAN puts Lu's filled 4f levels above fluorine's 2p band, so a fluoride's gap can be too narrow in r²SCAN. In our tests two Lu fluorides' gaps lay 1.2 to 1.3 eV under those with Y in place of Lu, against 0.2 to 0.3 in HSE06.", "The gap of a halide in r²SCAN is typically 25 to 35% too narrow, by our tests."], "caution": "Some of these results are doubtful; see the notes after them.", "values": {"has_imaginary_modes": true, "most_imaginary_frequency_cm-1": -30, "most_imaginary_at": "q = (1, 0, 1/2) ≡ (0, 1, 1/2)", "highest_frequency_cm-1": 513, "optical_frequencies_at_gamma_cm-1": [46, 84, 102, 124, 150, 152, 161, 170, 189, 193, 203, 240, 244, 252, 261, 268, 271, 284, 284, 323, 326, 353, 356, 359, 379, 389, 424, 427, 442, 472], "highest_longitudinal_frequency_at_gamma_cm-1": 501, "frequencies_at_zone_boundary_cm-1": {"q = (1, 0, 1/2) ≡ (0, 1, 1/2)": [-30, 64, 95, 101, 103, 104, 130, 135, 143, 154, 155, 185, 190, 211, 218, 224, 262, 276, 276, 292, 316, 327, 335, 341, 346, 356, 358, 359, 392, 402, 427, 491, 513], "q = (1/2, 1/2, 0)": [42, 59, 67, 78, 95, 108, 115, 120, 142, 162, 165, 196, 201, 216, 241, 243, 261, 264, 275, 278, 306, 315, 324, 327, 366, 378, 384, 390, 406, 429, 434, 450, 467], "q = (1, 0, 0) ≡ (0, 1, 0)": [42, 45, 53, 61, 82, 102, 116, 142, 149, 162, 169, 196, 198, 206, 220, 227, 235, 279, 281, 297, 297, 320, 323, 344, 348, 367, 387, 394, 412, 424, 427, 456, 476], "q = (0, 0, 1/2)": [59, 70, 78, 81, 92, 114, 144, 149, 153, 166, 176, 187, 190, 205, 240, 247, 256, 262, 266, 271, 290, 293, 332, 347, 347, 361, 375, 380, 386, 389, 431, 493, 511], "q = (1/2, 1/2, 1/2)": [61, 78, 89, 92, 103, 109, 124, 142, 144, 156, 168, 169, 180, 224, 232, 244, 251, 264, 287, 294, 296, 312, 318, 340, 356, 374, 374, 388, 390, 395, 403, 501, 503]}, "dispersion_cm-1": {"(ζ, 0, 0)": {"ζ = 0": [0, 0, 0, 46, 84, 102, 133, 152, 161, 165, 170, 189, 203, 216, 244, 245, 251, 268, 271, 275, 284, 323, 326, 333, 353, 359, 379, 389, 424, 426, 442, 452, 472], "ζ = 1/2*": [41, 44, 62, 72, 101, 107, 112, 144, 144, 157, 158, 195, 205, 228, 228, 236, 246, 270, 278, 292, 299, 318, 324, 347, 348, 372, 383, 398, 405, 429, 433, 453, 464], "ζ = 1": [42, 45, 53, 61, 82, 102, 116, 142, 149, 162, 169, 196, 198, 206, 220, 227, 235, 279, 281, 297, 297, 320, 323, 344, 348, 367, 387, 394, 412, 424, 427, 456, 476]}, "(0, ζ, 0)": {"ζ = 0": [0, 0, 0, 46, 84, 102, 124, 150, 161, 165, 170, 189, 193, 206, 240, 244, 261, 268, 271, 276, 283, 323, 326, 347, 356, 359, 379, 389, 424, 427, 441, 442, 475], "ζ = 1/2*": [21, 31, 45, 81, 82, 109, 110, 122, 150, 171, 175, 194, 200, 208, 227, 235, 246, 267, 277, 285, 296, 318, 323, 348, 348, 377, 378, 386, 424, 426, 427, 451, 476], "ζ = 1": [42, 45, 53, 61, 82, 102, 116, 142, 149, 162, 169, 196, 198, 206, 220, 227, 235, 279, 281, 297, 297, 320, 323, 344, 348, 367, 387, 394, 412, 424, 427, 456, 476]}, "(0, 0, ζ)": {"ζ = 0": [0, 0, 0, 79, 84, 102, 131, 152, 159, 161, 170, 189, 203, 203, 244, 251, 260, 268, 271, 278, 284, 323, 324, 326, 353, 359, 362, 379, 389, 424, 442, 472, 499], "ζ = 1/4*": [34, 45, 87, 90, 105, 115, 126, 139, 152, 171, 171, 178, 184, 214, 248, 252, 254, 255, 264, 272, 293, 314, 332, 337, 345, 362, 369, 379, 391, 398, 437, 496, 497], "ζ = 1/2": [59, 70, 78, 81, 92, 114, 144, 149, 153, 166, 176, 187, 190, 205, 240, 247, 256, 262, 266, 271, 290, 293, 332, 347, 347, 361, 375, 380, 386, 389, 431, 493, 511]}}, "density_of_states": {"bin_width_cm-1": 40, "percent_of_modes": [1, 8, 11, 9, 10, 7, 11, 9, 10, 12, 6, 2, 4], "percent_imaginary": "<0.1"}, "mean_frequency_cm-1": null, "zero_point_energy_meV_per_atom": null, "vibrational_entropy_J_per_K_mol_atoms": null, "isochoric_heat_capacity_J_per_K_mol_atoms": null}, "structure": {"cell": {"a": 6.796, "b": 10.099, "c": 4.153, "beta": 101.27}, "sites": [["Sr", "2a", 0, 0, 0], ["Lu", "4h", 0, 0.3224, 0.5], ["F", "4g", 0, 0.2509, 0], ["F", "4i", 0.3833, 0, 0.2103], ["F", "8j", 0.1888, 0.1363, 0.5709]], "relaxed_in": "r²SCAN", "starting_structure": "a calculated one, made by putting other elements into a structure from the Materials Project or the Crystallography Open Database and relaxing it with the learned potential PET-OMat"}, "ground_state": {"method": "r²SCAN", "program": "our DFT code", "energy_above_hull_meV_per_atom": 10, "magnetic_order": "none"}, "notes_on_the_results": {"notes": ["There are imaginary modes at 1 of the 6 wavevectors that were calculated. The lowest calculated mode is 30i cm⁻¹ at q = (1, 0, 1/2) ≡ (0, 1, 1/2). It has 86% of its kinetic energy on F and 14% on Sr. F moves furthest. So the crystal would distort at 0 K, unless zero-point motion prevents it. Heat can make such a structure stable, which harmonic phonons can't show.", "The sums over the modes don't count as values, since they need every mode to be real. With every imaginary mode taken as a real one of the same size, the sums over the zone give a mean frequency of 252 cm⁻¹, a zero-point energy of 46.9 meV per atom, and at 298 K an entropy of 25.9 and a heat capacity of 21.6 J/(K·mol of atoms)."]}, "run_times": {"this_property": ["Our DFT code, r²SCAN single point, 90 runs: from 16 s (11 atoms, 96 k-points) to 77 s (22 atoms, 48 k-points) on 4 vCPUs (Intel Xeon), summing to 66 min.", "Our DFT code, r²SCAN DFPT permittivity and Born charges with their ground state (11 atoms, 80 k-points, further k-points of its own for the field's response): 6 s on 16 vCPUs (AMD EPYC).", "phonopy, phonon spectrum and thermal properties from given force constants (11 atoms): 10 s on 4 vCPUs (Intel Xeon).", "phonopy, phonon density of states from given force constants (11 atoms): 4 s on 4 vCPUs (Intel Xeon).", "phonopy, phonon dispersion from given force constants (11 atoms): 1 s on 4 vCPUs (Intel Xeon).", "Together these used 4.5 vCPU-hours."]}}